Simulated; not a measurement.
{"step": "CH3OH* → CH2OH* + H*", "covered_by": "(EtCp)*, 3 in the cell, or 1.9 a nm²", "abbreviations": {"EtCp": "ethylcyclopentadienyl, C7H9"}, "face": "Rh(111)", "about": "Part of a network of reactions for the thermal atomic layer deposition of Rh on itself. The slab was cut from the crystal at rev-vdW-DF2's lattice (a = 3.811 Å), and is 6.6 Å thick, with its lowest 50% of atoms held. In rev-vdW-DF2's tests of this slab with Cl, CO and an adatom, a finer k-mesh than the energies' moved an energy of adsorption by up to 0.01 eV (0.6%), a wider cell (where the site was the same) by 0.04 eV (2.1%), and more held layers by 0.06 eV (3.0%), where the percentages are of those energies' mean size. The clean slab has no moment in rev-vdW-DF2, but r²SCAN+rVV10 has a magnetic state that is 3 meV an atom lower, which isn't used.", "method": "Plane-wave PAW DFT in our DFT code. rev-vdW-DF2 made the structures and vibrations, from starts that learned potentials proposed, and r²SCAN+rVV10, optB88-vdW and RPBE are single points on those structures. optB88-vdW is close kin to rev-vdW-DF2, so their agreement shows little. RPBE has no dispersion, so it binds large fragments too weakly, to the slab and to each other. A star marks what is adsorbed. Energies are electronic, with no zero-point energy unless they say so. PET-MAD ran with D3 dispersion. The slab is Rh100, with its lowest 50 atoms held, in a cell of 1.57 nm² by 25 Å, with a dipole correction. Its k-mesh is 2×2 shifted for structures and 3×3 for energies, which are extrapolated from a Gaussian smearing of 0.2 eV. Each energy had a search for lower electronic states. rev-vdW-DF2's also tested for a magnet, and the other methods have spin only where it found one. In a bond or a structure the slab's atoms are marked (s) and the layer's (l), and z is from the slab's highest atom under the layer alone. Atoms count as bonded within 1.22 times the sum of their covalent radii plus 0.1 Å, and hollows of different stacking aren't told apart. Wavenumbers are with the slab held still, so by the reduced mass the stretch of a bond to one of its atoms is too low, by up to about half where that atom is much the lighter. The layer is held still too, so the stretch of a heavy atom's bond to one of its light atoms can be several times too low. The layer's copies are spectators, and whatever the equation names is added to them. Every structure has that same count, which stay whole on the slab but are arranged anew, and its energy is taken against the layer alone, as its own search arranged it, which needn't be the lowest way. What is added can squeeze the spectators into the rest of a small cell, which can cost more than on a wide face at this coverage. Only a metal atom that is added, bare or in a complex, may bond to spectators, and not if one of its ligands is their like. Any other bond to one counts as another species, and so as another step. Whether such a layer would form, or last at a process's temperature, isn't tested here. Each reactant and product is at its lowest found, in a cell of its own with the whole layer.", "the_layer_alone_in_rev-vdW-DF2": {"copies_by_their_bonds": {"C to 1 Rh (×5)": 3}}, "search": "The learned potential PET-MAD began 18 scans and 40 guesses with the bonds half made, tried tops in 64 further arrangements of the spectators, and refined the lowest. DFT tried 3 of its lowest paths, and a lower one may exist. Moves between sites, of the spectators too, are taken to be faster than the step.", "known_errors": ["Against 15 barriers of small molecules on Ru, Rh, Ir and NiAl, derived from measurements (three are those of functionals that match molecular beams, one of them RPBE), the mean absolute error was 0.41 eV (46% of the mean size) in rev-vdW-DF2, 0.50 (55%) in r²SCAN+rVV10, 0.35 (39%) in optB88-vdW and 0.16 (18%) in RPBE. On average rev-vdW-DF2 put the 7 from the gas 0.56 eV (77%) too low, the 5 splittings on the surface 0.29 eV (31%) too low and the 3 recombinations 0.28 eV (22%) too high. In rev-vdW-DF2, 29 differences between them of over 0.2 eV (0.87 on average) were 58% off, and 86% had the right sign. So rev-vdW-DF2 missed our pass mark (0.2 eV and 25%, with differences under 50% off and 85% right in sign). RPBE met it. Trends between faces are barely tested. No measured case had a halogen, a precursor or a large ligand, or was on Mo or a silicide.", "That check is of clean faces. Among spectators only two values were checked, water's binding among O on Ru and CO's barrier to burning among O on Rh (with 0.44 of a layer, against the measured 0.5), and the mean absolute error was 0.18 eV (20% of the mean size) in rev-vdW-DF2, 0.33 (37%) in r²SCAN+rVV10, 0.18 (21%) in optB88-vdW and 0.27 (30%) in RPBE. These are too few for a pass.", "A lower arrangement may exist. A fragment that is no step's reactant has seldom had such a start.", "Of 161 random states and tops on covered faces, a search twice as long from another seed found one lower by over 0.1 eV for 29 (18%), by 1.12 eV at most, and only a higher one for 25. It found one for 1 of the 2 that had none.", "In 14 random cases with no spin in the narrower cells, VASP's r²SCAN+rVV10 gave the saddles' heights over their two ends within 0.008 eV of this program's on average (1.0% of their mean size), and 0.04 eV at worst."], "outcome": "The top is a saddle that was converged on DFT's forces, with a negative curvature along its mode. DFT relaxations from its two sides gave the structures before and after it. Those could stop at 0.05 eV/Å, so either may be a shelf and no true minimum.", "top_above_the_reactants_eV": {"covered": {"rev-vdW-DF2": 0.91, "r²SCAN+rVV10": 0.87, "optB88-vdW": 1.02, "RPBE": 1.19, "range": "0.32 eV, 32% of their mean size (0.15 eV without RPBE)"}, "clean": {"rev-vdW-DF2": 0.68, "r²SCAN+rVV10": 0.65, "optB88-vdW": 0.79, "RPBE": 0.89}}, "top_above_the_free_molecule_eV": {"covered": {"rev-vdW-DF2": 0.31, "r²SCAN+rVV10": 0.19, "optB88-vdW": 0.34, "RPBE": 1.21, "range": "1.02 eV, 199% of their mean size (0.15 eV without RPBE)", "signs": "agree"}, "clean": {"rev-vdW-DF2": 0.02, "r²SCAN+rVV10": -0.18, "optB88-vdW": 0.1, "RPBE": 0.86}}, "top_above_the_products_eV": {"covered": {"rev-vdW-DF2": 0.95, "r²SCAN+rVV10": 1.05, "optB88-vdW": 0.95, "RPBE": 0.94, "range": "0.11 eV, 11% of their mean size (0.10 eV without RPBE)"}, "clean": {"rev-vdW-DF2": 0.81, "r²SCAN+rVV10": 0.86, "optB88-vdW": 0.83, "RPBE": 0.78}}, "reaction_energy_eV": {"covered": {"rev-vdW-DF2": -0.04, "r²SCAN+rVV10": -0.18, "optB88-vdW": 0.08, "RPBE": 0.25, "range": "0.43 eV, 313% of their mean size (0.26 eV without RPBE)", "signs": "differ"}, "clean": {"rev-vdW-DF2": -0.13, "r²SCAN+rVV10": -0.22, "optB88-vdW": -0.04, "RPBE": 0.12}}, "rise_of_the_top_from_the_clean_face_eV": {"rev-vdW-DF2": 0.29, "r²SCAN+rVV10": 0.37, "optB88-vdW": 0.24, "RPBE": 0.35, "range": "0.13 eV, 42% of their mean size (0.13 eV without RPBE)", "signs": "agree"}, "rates": {"about": "By transition-state theory, at kT/h over the highest in free energy of the top and the two sides, with no tunnelling, diffusion or count of equivalent paths. Where two fragments meet, a constant is per site, and is to be multiplied by both coverages. The adsorbate's atoms vibrate harmonically on a rigid slab, with imaginary modes and those under 50 cm⁻¹ raised to that, which understates the entropy of what is loosely bound. They leave out the layer's own vibrations and the entropy of its arrangements.", "°C": [200, 300, 400], "forward": {"rev-vdW-DF2_zero_point_change_to_the_top_eV": -0.14, "rev-vdW-DF2_prefactor_over_the_top_at_300_°C_per_s": "4.5e+11", "log10_rate_constant_per_s": {"rev-vdW-DF2": [3.4, 4.9, 5.9], "r²SCAN+rVV10": [3.9, 5.3, 6.2], "optB88-vdW": [2.2, 3.9, 5.1], "RPBE": [0.4, 2.4, 3.8], "range": [3.5, 2.9, 2.4], "range_without_RPBE": [1.7, 1.4, 1.1]}}, "backward": {"rev-vdW-DF2_zero_point_change_to_the_top_eV": -0.02, "rev-vdW-DF2_prefactor_over_the_top_at_300_°C_per_s": "2.1e+13", "log10_rate_constant_per_s": {"rev-vdW-DF2": [3.4, 5.2, 6.4], "r²SCAN+rVV10": [2.3, 4.3, 5.7], "optB88-vdW": [3.4, 5.2, 6.4], "RPBE": [3.5, 5.2, 6.5], "range": [1.2, 0.9, 0.8], "range_without_RPBE": [1.1, 0.9, 0.7]}}, "from_the_gas": {"about": "Of an ideal gas that is trapped at every collision, and then either leaves or takes this step, on 15 sites a nm². It assumes a free way to where the path begins, which may be a ready hole in the layer, so the real chance may be orders of magnitude lower.", "collisions_per_site_and_s_at_10_Pa": [14000.0, 13000.0, 12000.0], "log10_chance_per_collision_if_the_way_in_is_free": {"rev-vdW-DF2": [-6.1, -5.6, -5.2], "r²SCAN+rVV10": [-4.8, -4.5, -4.3], "optB88-vdW": [-6.4, -5.8, -5.4], "RPBE": [-15.7, -13.5, -12.0], "range": [10.9, 9.0, 7.7], "range_without_RPBE": [1.6, 1.3, 1.1]}}}, "in_rev-vdW-DF2": {"apart": {"CH3OH*": "no bond to the slab", "CH2OH*": "C to 1 Rh; O to 1 Rh", "H*": "H to 3 Rh"}, "along_the_path": {"before": {"eV_against_the_top_on_the_structures_mesh": -0.83, "parting_C1–H3_Å": 1.11, "bonded": "no bond to the slab"}, "top": {"eV_against_the_top_on_the_structures_mesh": 0.0, "parting_C1–H3_Å": 1.52, "bonded": "C to 1 Rh; H to 1 Rh"}, "after": {"eV_against_the_top_on_the_structures_mesh": -0.67, "parting_C1–H3_Å": 2.58, "bonded": "C to 1 Rh; H to 3 Rh"}}, "at_the_top": {"bonds_to_the_slab_Å": {"C1–Rh(s)": [2.26], "H3–Rh(s)": [1.64]}, "own_bonds_Å": {"C1–H2": 1.1, "C1–H4": 1.11, "C1–O5": 1.4, "O5–H6": 0.99}, "bader_charge_e": -0.07, "bader_charges_e": {"C1": 0.41, "H2": 0.03, "H3": 0.01, "H4": 0.03, "O5": -1.06, "H6": 0.52}, "work_function_eV": {"the_layer_alone": 3.77, "with_it": 3.85}, "wavenumbers_cm-1": "901i 79 96 177 225 326 505 566 707 1008 1119 1171 1326 1403 1843 2844 2942 3253", "to_the_nearest_spectators_Å": ["H3–H(l) 2.10", "H4–H(l) 2.16", "H2–H(l) 2.79"], "structure_Å": "C1 0.00 0.00 2.13; H2 -0.80 -0.27 2.85; H3 -1.19 0.06 1.19; H4 0.64 -0.89 2.00; O5 0.65 1.12 2.65; H6 1.29 1.41 1.96; Rh(s) -0.21 0.32 -0.10; H(l) -2.23 1.46 2.34; H(l) 2.68 -1.50 2.37; H(l) -2.45 -2.44 3.44"}}, "notes": ["CH3OH* is bound differently on the clean face (O to 1 Rh), so the two faces' values are of unlike states.", "Some of the clean face's values are from a cell of another width."], "run_times": ["a search for a fragment's layers with the learned potential PET-MAD (196 atoms): 5,414 s on 16 vCPUs (AMD EPYC).", "anneals by molecular dynamics, and relaxations with a learned potential, and not DFT (148 atoms): 151 s on one shared H100.", "relaxations with a learned potential, and not DFT (148 atoms): 2 s on one shared H100.", "rev-vdW-DF2 relaxation of a slab in our DFT code, 4 runs (148 atoms): 280 to 813 s each on 16 vCPUs (AMD EPYC).", "rev-vdW-DF2 single point on a slab in our DFT code, with a search for lower electronic states, 4 runs (148 to 154 atoms): 108 to 1,848 s each on 16 vCPUs (AMD EPYC, Intel Xeon).", "a search for a fragment's poses with the learned potential PET-MAD (106 atoms): 303 s on 16 vCPUs (AMD EPYC).", "a search for a step's saddles with the learned potential PET-MAD, 2 runs (106 to 154 atoms): 1,622 to 1,828 s each on 16 vCPUs (Intel Xeon).", "a search for a fragment's poses among spectators with the learned potential PET-MAD (154 atoms): 585 s on 16 vCPUs (AMD EPYC).", "rev-vdW-DF2 search for a saddle and its ends in our DFT code, with the learned potential PET-MAD choosing the steps (154 atoms): 2,643 s on 16 vCPUs (Intel Xeon).", "r²SCAN+rVV10 single point on a slab in our DFT code, with a search for lower electronic states, 2 runs (148 to 154 atoms): 359 to 562 s each on 16 vCPUs (AMD EPYC).", "optB88-vdW single point on a slab in our DFT code, with a search for lower electronic states, 2 runs (148 to 154 atoms): 185 to 209 s each on 16 vCPUs (AMD EPYC, Intel Xeon).", "RPBE single point on a slab in our DFT code, with a search for lower electronic states, 2 runs (148 to 154 atoms): 118 to 149 s each on 16 vCPUs (AMD EPYC).", "rev-vdW-DF2 force constants of an adsorbate by finite differences in our DFT code (154 atoms): 1,324 s on 16 vCPUs (AMD EPYC)."]}